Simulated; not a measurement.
{"formula": "Hg2C2S3I4", "space_group": "P2_1/c", "property": "electric field gradients and quadrupole couplings", "method": {"name": "r²SCAN+rVV10", "program": "dft", "known_error": "These runs use's own PAW data, which differ from the ground state's."}, "notes": ["The gradients are for atoms at rest. Vzz is the tensor's principal value of largest size. A coupling is the size of eQVzz/h, for the isotope's tabulated quadrupole moment Q (Stone, IAEA, INDC(NDS)-0833, 2021). A site's number counts its element's sites in the structure's order.", "Spin–orbit coupling is left out, which can move the gradients at and beside Hg and I. In our tests it moved some heavy elements' by next to nothing, and Bi's in Bi₂Se₃ by over half.", "The remaining notes are on the crystal's structure and ground state.", "The gap in r²SCAN+rVV10 is typically 20 to 30% too narrow, by our tests.", "With spin–orbit coupling a gap in r²SCAN+rVV10 is usually too narrow, so it needn't be nearer the real one than the gap without."], "caution": "Some of these results are doubtful; see the notes after them.", "values": {"sites": {"Hg1": {"Vzz_1e21_V_per_m2": 37.5, "asymmetry": 0.88, "Vzz_axis": "at 85° to its shortest bond (to S)", "isotope": "201Hg", "quadrupole_coupling_size_MHz": 351, "highest_NQR_line_MHz": 197}, "Hg2": {"Vzz_1e21_V_per_m2": -36.6, "asymmetry": 0.19, "Vzz_axis": "towards a neighbouring I", "isotope": "201Hg", "quadrupole_coupling_size_MHz": 342, "highest_NQR_line_MHz": 172}, "C1": {"Vzz_1e21_V_per_m2": -1.75, "asymmetry": 0.37}, "C2": {"Vzz_1e21_V_per_m2": 1.16, "asymmetry": 0.54}, "S1": {"Vzz_1e21_V_per_m2": 17.6, "asymmetry": 0.69, "isotope": "33S", "quadrupole_coupling_size_MHz": 29.5, "highest_NQR_line_MHz": 15.9}, "S2": {"Vzz_1e21_V_per_m2": 18.7, "asymmetry": 0.66, "isotope": "33S", "quadrupole_coupling_size_MHz": 31.4, "highest_NQR_line_MHz": 16.8}, "S3": {"Vzz_1e21_V_per_m2": 18.7, "asymmetry": 0.63, "isotope": "33S", "quadrupole_coupling_size_MHz": 31.3, "highest_NQR_line_MHz": 16.7}, "I1": {"Vzz_1e21_V_per_m2": 61.2, "asymmetry": 0.26, "isotope": "127I", "quadrupole_coupling_size_MHz": 1017, "highest_NQR_line_MHz": 301}, "I2": {"Vzz_1e21_V_per_m2": 57.2, "asymmetry": 0.47, "isotope": "127I", "quadrupole_coupling_size_MHz": 951, "highest_NQR_line_MHz": 274}, "I3": {"Vzz_1e21_V_per_m2": 67.5, "asymmetry": 0.14, "isotope": "127I", "quadrupole_coupling_size_MHz": 1122, "highest_NQR_line_MHz": 335}, "I4": {"Vzz_1e21_V_per_m2": 55.8, "asymmetry": 0.47, "isotope": "127I", "quadrupole_coupling_size_MHz": 929, "highest_NQR_line_MHz": 268}}}, "structure": {"cell": {"a": 8.593, "b": 11.234, "c": 13.418, "beta": 91.59}, "sites": [["Hg", "4e", 0.0124, 0.2268, 0.3354], ["Hg", "4e", 0.2687, 0.0308, 0.014], ["C", "4e", 0.2555, 0.5052, 0.0914], ["C", "4e", 0.4752, 0.5472, 0.9717], ["S", "4e", 0.0895, 0.5022, 0.1533], ["S", "4e", 0.2942, 0.6036, 0.9966], ["S", "4e", 0.4012, 0.0965, 0.6182], ["I", "4e", 0.0404, 0.1754, 0.0758], ["I", "4e", 0.2463, 0.6402, 0.701], ["I", "4e", 0.3242, 0.2247, 0.3419], ["I", "4e", 0.4202, 0.6037, 0.3798]], "relaxed_in": "r²SCAN+rVV10", "starting_structure": "a measured one from the Crystallography Open Database"}, "ground_state": {"method": "r²SCAN+rVV10", "program": "dft", "energy_above_hull_meV_per_atom": 137, "magnetic_order": "none"}, "notes_on_the_results": {"notes": ["We haven't compared a gradient at Hg1 and Hg2 with measurement, so the known error doesn't cover it.", "Where the asymmetry is near 1, Vzz's sign and axis say little.", "The remaining notes are on the crystal's structure and ground state.", "The ground state's band edges weren't searched for again with spin–orbit coupling, so its gap with that may be too wide."]}, "run_times": {"this_property": ["r²SCAN+rVV10 single point with electric field gradients (44 atoms, 36 k-points): 36 s on 16 vCPUs (Intel Xeon)."]}}